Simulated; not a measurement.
{"formula": "LaNiGa2", "space_group": "Cmmm", "property": "Raman spectrum", "method": {"name": "harmonic modes at Γ, from force constants by perturbation theory in r²SCAN", "program": "The DFT code, with our own scripts for the modes and their symmetries", "known_error": "In our tests on 8 metals, half of 23 measured Raman lines were met within 2.1%, but three were 13 to 15% off."}, "notes": ["The lines' areas aren't calculated.", "The k-points can move a metal's low modes far: in our tests a denser mesh raised one by half in one metal, and made a large imaginary one real in another.", "Wavevectors q are in the reciprocal axes of the conventional cell."], "caution": "Some of these results are doubtful; see the notes after them.", "values": {"lines_allowed_by_symmetry": 9, "strongest_line_cm-1": null, "strongest_line_percent_of_area": null, "strongest_line_efficiency_1e-9_per_cm_per_sr": null, "total_efficiency_1e-9_per_cm_per_sr": null, "lines": [{"frequency_cm-1": 78, "symmetry": "B3g", "kinetic_energy_and_motion": "La 66%, Ga 34%"}, {"frequency_cm-1": 90, "symmetry": "B1g", "kinetic_energy_and_motion": "La 95%"}, {"frequency_cm-1": 112, "symmetry": "Ag", "kinetic_energy_and_motion": "La 99%"}, {"frequency_cm-1": 123, "symmetry": "B3g", "kinetic_energy_and_motion": "Ga 65%, La 34%"}, {"frequency_cm-1": 148, "symmetry": "B1g", "kinetic_energy_and_motion": "Ni 99%"}, {"frequency_cm-1": 148, "symmetry": "B3g", "kinetic_energy_and_motion": "Ni 99%"}, {"frequency_cm-1": 183, "symmetry": "Ag", "kinetic_energy_and_motion": "Ga 77%, Ni 22%"}, {"frequency_cm-1": 214, "symmetry": "B1g", "kinetic_energy_and_motion": "Ga 94%"}, {"frequency_cm-1": 243, "symmetry": "Ag", "kinetic_energy_and_motion": "Ni 78%, Ga 22%"}], "optical_modes_by_where_symmetry_allows_them": {"Raman": "3Ag + 3B1g + 3B3g", "infrared": "4B1u + 4B2u + 4B3u"}}, "structure": {"cell": {"a": 4.234, "b": 17.572, "c": 4.246}, "sites": [["La", "4i", 0, 0.3588, 0], ["Ni", "4j", 0, 0.0712, 0.5], ["Ga", "2a", 0, 0, 0], ["Ga", "2c", 0.5, 0, 0.5], ["Ga", "4j", 0, 0.2093, 0.5]], "relaxed_in": "r²SCAN", "starting_structure": "a calculated one from the Materials Project"}, "ground_state": {"method": "r²SCAN", "program": "dft", "energy_above_hull_meV_per_atom": 0, "magnetic_order": "none"}, "notes_on_the_results": {"notes": ["In r²SCAN the crystal has no gap, so any laser would be in resonance.", "Its harmonic spectrum, by frozen waves, has a mode of 26i cm⁻¹ at q = (1/2, 0, 1/2), so the crystal may distort at 0 K, and all of this is for the undistorted structure."]}, "run_times": {"this_property": ["r²SCAN DFPT Γ-point phonons with their ground state (8 atoms, 540 k-points): 15 min on 16 vCPUs (AMD EPYC)."]}}